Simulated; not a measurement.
{"formula": "Zr2AuGe2", "space_group": "P4/mbm", "property": "Mössbauer parameters", "of": {"nucleus": "197Au"}, "method": {"name": "r²SCAN", "program": "dft", "known_error": "Those of linear gold(I) were 11 to 38% too small, and those of square-planar gold(III) up to 1.9 mm/s off, most of all where the measured one is near zero."}, "notes": ["Spin–orbit coupling is left out, which can move the gradients at and beside Au. In our tests it moved some heavy elements' by next to nothing, and Bi's in Bi₂Se₃ by over half."], "structure": {"cell": {"a": 6.861, "c": 3.91}, "sites": [["Zr", "4g", 0.1783, 0.6783, 0], ["Au", "2b", 0, 0, 0.5], ["Ge", "4h", 0.3733, 0.8733, 0.5]], "relaxed_in": "r²SCAN", "starting_structure": "a calculated one from the Alexandria database"}, "values": {"sites": {"Au": {"isomer_shift_mm_per_s": null, "quadrupole_splitting_mm_per_s": -0.88, "Vzz_1e21_V_per_m2": -8.29, "asymmetry": 0, "Vzz_axis": "along c"}}}, "ground_state": {"method": "r²SCAN", "program": "dft", "energy_above_hull_meV_per_atom": 74, "magnetic_order": "none"}, "notes_on_the_results": {"notes": ["The parameters are for atoms at rest. Velocities are for the γ ray of 77.3 keV. The splitting has the sign of eQVzz, for the ground level's tabulated quadrupole moment Q of +547 mb (Stone, IAEA, INDC(NDS)-0833, 2021).", "At Au the isomer shift comes out as +1.17 mm/s.", "By Löwdin's projections in the DFT code, Au's d orbitals hold 9.57 electrons, and dxy + dx²−y² − (dxz + dyz)/2 − dz² is −0.05, with z along the axis of Vzz. These counts move charge from anions to cations, so they compare only between sites with like neighbours, and to about 0.03 electron. A positive imbalance makes Vzz more positive, but uneven p orbitals, which aren't counted, often outweigh it.", "The isomer shift is against a source in Pt, from the density at the nucleus by a straight line that is fitted to the measured shifts of 12 sites. It misses those by nearly a fifth of their range, so the shift isn't given as a value."]}, "run_times": {"this_property": ["r²SCAN single point with electric field gradients (10 atoms, 2,156 k-points): 85 s on 4 vCPUs (Intel Xeon).", "r²SCAN single point with electric field gradients on a coarser k-mesh as a check (10 atoms, 1,024 k-points): 29 s on 4 vCPUs (Intel Xeon).", "r²SCAN single point (10 atoms, 450 k-points): 26 s on 4 vCPUs (AMD EPYC).", "Together these used 9.3 vCPU-minutes."]}}